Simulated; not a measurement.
{"formula": "C4H8N6O2", "space_group": "P2_1/c", "property": "spin–orbit splittings at the band edges", "method": {"name": "r²SCAN with spin–orbit coupling", "program": "dft", "known_error": "In our tests on 11 semiconductors with no atom heavier than tellurium, r²SCAN's split-off energies were typically 5% under the measured ones (in Carrier and Wei, arXiv:cond-mat/0403409), while its gaps are usually too narrow, and its spin splittings have had only one test against measurement (Sakano et al., arXiv:1205.3005)."}, "notes": ["The bands, and so the gap, were made self-consistent with spin–orbit coupling, with no atom moved.", "The crystal has an inversion, which with time reversal keeps every level twofold, so no band's spins are split.", "The remaining notes are on the crystal's structure and ground state.", "In a crystal of molecules, the gap in r²SCAN+rVV10 was typically 35 to 45% narrower than by G₀W₀ in our tests."], "caution": "The crystal's structure or ground state is in some doubt; see the notes after the results.", "values": {"r²SCAN_gap_without_the_coupling_eV": 4.68, "r²SCAN_gap_with_the_coupling_eV": 4.68, "valence_top_at": "Γ", "conduction_bottom_at": "Γ", "valence_spin_splitting_meV": 0, "valence_spin_splitting_coefficient_α_eV_Å": 0, "conduction_spin_splitting_meV": 0, "conduction_spin_splitting_coefficient_α_eV_Å": 0}, "structure": {"cell": {"a": 3.68, "b": 15.89, "c": 11.669, "beta": 103.31}, "sites": [["C", "4e", 0.055, 0.0299, 0.2638], ["C", "4e", 0.0742, 0.6891, 0.0146], ["C", "4e", 0.2543, 0.1916, 0.0491], ["C", "4e", 0.3351, 0.1953, 0.672], ["H", "4e", -0.0098, 0.0912, 0.6092], ["H", "4e", 0.1494, 0.0931, 0.2437], ["H", "4e", 0.2095, 0.0847, 0.9509], ["H", "4e", 0.3143, 0.6848, 0.6657], ["H", "4e", 0.4036, 0.5866, 0.0804], ["H", "4e", 0.4037, 0.0952, 0.7824], ["H", "4e", 0.4116, 0.6722, 0.1754], ["H", "4e", 0.5129, 0.0771, 0.0897], ["O", "4e", 0.2081, 0.5021, 0.8612], ["O", "4e", 0.2017, 0.498, 0.3146], ["N", "4e", -0.0135, 0.7672, 0.0378], ["N", "4e", 0.0814, 0.1513, 0.5893], ["N", "4e", 0.33, 0.1121, 0.0287], ["N", "4e", 0.3211, 0.6464, 0.094], ["N", "4e", 0.4228, 0.2251, 0.1544], ["N", "4e", 0.4928, 0.1551, 0.7691]], "relaxed_in": "r²SCAN+rVV10", "starting_structure": "a measured one from the Crystallography Open Database"}, "ground_state": {"method": "r²SCAN+rVV10", "program": "dft", "energy_above_hull_meV_per_atom": 40, "magnetic_order": "none"}, "notes_on_the_results": {"notes": ["Without the coupling, neither edge is a threefold level that lies clear of the other bands, so no split-off energy is given.", "The remaining notes are on the crystal's structure and ground state.", "Its volume ends 7% smaller and its cell's a ends 7% shorter than in the measured structure from which it began. The calculation leaves out thermal and zero-point expansion."]}, "run_times": {"this_property": ["r²SCAN single point, 2 runs (80 atoms): 11 s (16 k-points) and 31 s (60 k-points) on 16 vCPUs (Intel Xeon).", "r²SCAN single point with band energies, 2 runs (80 atoms, 16 k-points): 17 s (bands at 5 k-points) and 47 s (bands at 57 k-points) on 16 vCPUs (Intel Xeon).", "r²SCAN+SOC single point with band energies (80 atoms, 16 k-points, with a search for the band edges over many further k-points): 40 s on 16 vCPUs (Intel Xeon).", "Together these used 39 vCPU-minutes."]}}